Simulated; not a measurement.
{"formula": "NiAu2(CN)8·8H2O", "space_group": "P-1", "property": "Bader charges", "method": {"name": "r²SCAN+rVV10, with Bader's analysis of the density", "program": "our DFT code", "known_error": "In our tests on over 100 crystals, our DFT code's and VASP's mean charges of an element differed by 0.01 e in the median, and by about 0.3 e at most, in perchlorates, where our DFT code's match a calculation with all the electrons."}, "notes": ["A Bader charge is not an oxidation state: in a salt it's usually smaller, and in an alloy it also counts how the atoms share the space.", "Our own script averages the atoms' charges, and gives any maximum of the density on a bond between two like atoms of a non-metal or metalloid to those atoms.", "The values leave out spin–orbit coupling.", "The remaining notes are on the crystal's structure and ground state.", "Without a U, the gap in r²SCAN+rVV10 of a compound with moments on an open d shell can be several times too narrow.", "r²SCAN+rVV10 can choose the wrong magnetic order, or give one to a crystal that really has none."], "caution": "The crystal's structure or ground state is in some doubt; see the notes after the results.", "structure": {"cell": {"a": 6.369, "b": 8.306, "c": 10.042, "alpha": 93.4, "beta": 105.9, "gamma": 99.17}, "sites": [["Ni", "1a", 0, 0, 0], ["Au", "1f", 0.5, 0, 0.5], ["Au", "1g", 0, 0.5, 0.5], ["C", "2i", -0.0103, 0.5755, 0.3144], ["C", "2i", 0.0995, 0.7302, 0.5902], ["C", "2i", 0.3162, 0.0037, 0.3047], ["C", "2i", 0.4516, 0.224, 0.5504], ["O", "2i", 0.0144, 0.2491, 0.0331], ["O", "2i", 0.2611, 0.0282, 0.9162], ["O", "2i", 0.3971, 0.445, 0.1645], ["O", "2i", 0.4156, 0.703, 1.0024], ["N", "2i", 0.0216, 0.3827, 0.7944], ["N", "2i", 0.1555, 0.8637, 0.6429], ["N", "2i", 0.2115, 0.0056, 0.1915], ["N", "2i", 0.4265, 0.3544, 0.5809], ["H", "2i", 0.0173, 0.2975, 0.9458], ["H", "2i", 0.1475, 0.3135, 0.1025], ["H", "2i", 0.2271, 0.9957, 0.8168], ["H", "2i", 0.2681, 0.7323, 0.9741], ["H", "2i", 0.3803, 0.126, 0.9416], ["H", "2i", 0.4042, 0.6173, 0.0649], ["H", "2i", 0.4716, 0.4919, 0.2602], ["H", "2i", 0.4982, 0.3896, 0.1272]], "relaxed_in": "r²SCAN+rVV10", "starting_structure": "a calculated one from the Materials Cloud three-dimensional crystals database, as copied in the data set Massive Atomic Diversity"}, "values": {"mean_charges_e": {"Ni": 1.41, "Au": 0.88, "C": 0.93, "O": -1.25, "N": -1.35, "H": 0.64}, "mean_basin_volumes_Å3": {"Ni": 8.6, "Au": 19.9, "C": 11.6, "O": 18.2, "N": 21.5, "H": 1.8}}, "ground_state": {"method": "r²SCAN+rVV10", "program": "our DFT code", "energy_above_hull_meV_per_atom": 294, "magnetic_order": "ferromagnetic", "kind_of_order_is_decided_in_this_method": false}, "notes_on_the_results": {"notes": ["The basins leave out 3% of the cell, where the density is under 0.001 electrons per bohr³.", "The remaining notes are on the crystal's structure and ground state.", "The magnetic order is undecided, since the lowest states are too close to rank with confidence.", "The gap depends on the order: in r²SCAN+rVV10 and on the same k-points, another state, with opposed spins and no net moment, has a gap that is 0.05 eV wider."]}, "run_times": {"this_property": ["Our DFT code, r²SCAN+rVV10 single point with Bader charges (43 atoms, 96 k-points, spin-polarised): 3.4 min on 16 vCPUs (Intel Xeon)."]}}